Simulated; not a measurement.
{"film": "amorphous In–Ga–Zn oxide (In:Ga:Zn = 2:1:1)", "defect": "one H in an oxygen vacancy", "series": "Single H atoms in oxygen vacancies in amorphous In–Ga–Zn oxide (In:Ga:Zn = 2:1:1), from site to site", "method": "Plane-wave PAW DFT in our DFT code, at the one k-point (¼, ¼, ¼) and at the film's own fixed lattice. r²SCAN found the structures, with the middle of a smooth cutoff at 330 eV in the searches and then at 540 eV. HSE06, DD-PBE0 and HISS are single points at those structures, at 510 eV. DD-PBE0 has 1/ε∞ = 0.267 of exact exchange, by the film's calculated ε∞, and HISS is a double range-separated hybrid. An even number of electrons was relaxed without spin, and then tested for a lower magnetic state in r²SCAN, but in the hybrids only at saddles with a narrow gap. \"HSE06, relaxed\" is no single point, but has each structure converged again in HSE06. At each charge DFT relaxed starting structures about the site, and for a full shell that stayed there a learned potential proposed more. The lowest form at the site was taken, which needn't be the lowest in the cell. Where hops were searched, it then settled, step by step, into any lower minimum that it reaches with its electrons kept, either over less than 0.2 eV or, if that minimum is no hop away, by a way no higher than its lowest hop. Values are for the settled form unless they say otherwise. Only forms with the H on metal were searched, and a hydroxyl beside trapped electrons may lie lower. Further electrons count as the defect's if a metal within 4.2 Å of the H has a good share of them, so their trap may be a new bond beside it. Some starts at −1 moved metals or an O by 1 to 3 Å to make room for one, and how fast such a form arises is unknown. The learned potential followed up only the first round of those starts, and only where that gave a new or lower form. A formation energy has the Fermi level at the conduction edge, counts O from ½O₂ and H from ½H₂ at rest, and has Kumagai and Oba's correction for a charge's images. A level (q/q′) is the Fermi level at which those charges tie. Levels are counted from the same method's conduction edge in the perfect cell, with its atoms at rest, so a negative one is in the gap and a positive one in the band. That edge is at Γ, from a 2×2×2 mesh. Electrons that spread over more than a quarter of the atoms are the band's, and give no value. Atoms' shares and charges, lengths and harmonic wavenumbers are r²SCAN's. A free energy adds the ideal gas and three modes for each atom that comes or goes, and no other change in the film's vibrations or edges. To see whether the glass itself had relaxed, each full shell's form was undone, with any missing O put back in the best of up to 25 holes. A form one hop away wasn't, and may include such a gain. It's the end of one of the lowest few hops, and others may end lower. In, Ga and Zn count as bonded to O within 2.65, 2.35 and 2.5 Å, and to H within 2.45, 2.2 and 2.25. A bond to O is broken or made if it passes that by 0.15 Å on both sides. Coordinates are in Å from the O, the vacant site, the H or the middle of two H.", "film's_making": "The film is modelled by 8 cubic, periodic and stoichiometric cells of 171 atoms, with no surface and no hydrogen of their own. A learned potential cooled each from a melt, at 10 K/ps from 1,900 to 700 K, at no pressure. r²SCAN relaxed the cells to zero pressure, though a cube keeps a shear stress of about 1 GPa, and aged them: it put a vacancy (neutral, and +2) or a proton at each O, or a hydride beside each metal atom, relaxed, undid that and relaxed again, and kept any form that was over 0.04 eV lower with no O–O or metal–metal bond. A wider search can still find lower ones. A sputtered or ALD film isn't made so, and its structure may differ.", "known_errors": "At 34 sites r²SCAN's search was repeated with twice the effort and another seed. Of their 60 forms, 49 kept their energy within 0.05 eV. Seven came out lower, by up to 0.4 eV (about 30% of r²SCAN's gap), and four higher, by up to 0.75. Forms in five compositions were relaxed again in cells eight times as large, in r²SCAN at the lower cutoff and with no new search. Some bare vacancies then gave their electrons to the band, and fell by 0.4 to 1.5 eV (30% of r²SCAN's gap or more), so the small cell can hold forms that a film wouldn't. They were all three neutral ones whose filled level lay within 0.3 eV of the conduction edge, three of 13 from there to 0.7, and seven of nine at +1 within 0.6, but none of 13 deeper forms. With electrons kept at the defect, 39 levels moved by 0.05 eV (root mean square; 4% of that gap), and 81 formation energies by 0.06, but 20 others, in which more than five atoms move over 0.5 Å, by 0.18 (15%). At the same structures, 16 r²SCAN levels differed in VASP by 0.04 eV, and 40 formation energies by 0.07 (root mean squares; 3 and 5% of the gap). From each method's conduction edge, 29 levels lay on average 0.57 eV higher in r²SCAN than in the RPA with G₀W₀'s edge, and 0.40 higher in HSE06 (19 and 14% of G₀W₀'s gap). DD-PBE0's and HISS's differed from the RPA's by 2 and 5% of it (root mean squares), though their gaps are 17% wider. Those tests were made before starts that rearrange the film were added at −1. With about twice the starts, that form's energy then stayed within 0.05 eV at 11 of 16 sites, fell at two, by up to 0.7 eV (about half of r²SCAN's gap), and rose at three, by up to 0.5. In cells eight times as large, 20 forms with two electrons trapped beside one H were relaxed again too. Five of the nine whose filled level lay over r²SCAN's conduction edge or within 0.3 eV of it gave them to the band, but none of 11 deeper ones. With their electrons kept, their levels moved by 0.05 eV (root mean square; 3% of r²SCAN's gap). ", "lab_check": "We found no measured thermodynamic level or formation energy of this defect in an amorphous film, so those and their trends with composition are unchecked. In crystalline ZnO, r²SCAN makes H on an O site a shallow donor, as is observed. Five of hydrogen's harmonic wavenumbers in crystalline ZnO and In₂O₃ were 5.3% from measured ones in r²SCAN (root mean square, with the stretches' anharmonicity taken out), which just misses our bar of 5%. This defect's two were 8% low and 5% high. HSE06's gap of amorphous InGaZnO₄ is 21% under measured ones, and DD-PBE0's and HISS's are 8 to 9% over.", "cell": {"atoms": "In36 Ga18 Zn18 O99", "side_Å": 13.19, "film's_density_g/cm³": 6.1}, "site": "cell 5, site 146 (InGaZn), an O that was chosen at random, apart from its cell's others", "that_O_in_the_perfect_film": {"its_metals_(and_how_many_O_each_has)": "Ga at 1.79 Å (4 O), Zn at 1.93 Å (5 O), In at 2.08 Å (6 O)", "Bader_charge_e": -1.3, "electron's_potential_energy_over_the_mean_at_O_eV": 0.4, "atoms_within_3.5_Å_xyz": "O 0.00 0.00 0.00; Ga -0.89 -1.36 0.75; Zn 1.88 0.23 0.39; In -0.71 1.79 -0.78; O 1.54 2.22 -0.19; O 1.90 -1.97 0.59; O -2.71 -0.98 0.75; O -0.38 -1.79 2.45; O -0.88 -2.91 -0.32; O -0.86 2.85 1.01; O -2.40 0.92 -1.92; O 0.28 2.18 -2.66"}, "cell's_gap_eV": {"r²SCAN": 1.26, "HSE06": 2.34, "DD-PBE0": 3.2, "HISS": 3.25, "HSE06, relaxed": 2.39}, "calculated_static_permittivity_in_the_correction": 13.8, "charges": [{"charge": "+1", "starting_structures": "24", "hydrogen_is": "H on metal", "hydrogen": [{"nearest_O_Å": 2.585, "its_metals": "Ga at 1.64 Å (3 O), In at 2.08 Å (5 O), Zn at 2.25 Å (4 O)", "Bader_charge_e": -0.47}], "from_the_chosen_site_Å": 0.19, "film's_change": {"furthest_move": "O by 0.39 Å", "bonds_broken": "1 In–O"}, "atoms_within_3.5_Å_xyz": "H 0.00 0.00 0.00; Ga -0.59 -1.33 0.75; In -0.57 1.83 -0.81; Zn 2.19 0.22 0.47; O 1.75 -1.80 0.63; O 1.68 2.01 -0.20; O -2.43 -0.92 0.75; O -0.69 -2.84 -0.36; O -0.59 2.72 1.05; O -0.26 -1.66 2.51; O -2.19 0.92 -1.92; O 0.47 2.16 -2.65", "H's_wavenumbers_cm⁻¹": [1660, 837, 551], "formation_energy_eV": {"r²SCAN": 2.9, "HSE06": 2.97, "DD-PBE0": 3.37, "HISS": 3.65, "HSE06, relaxed": 3.0}, "of_which_the_images'_correction_in_r²SCAN_eV": 0.11, "to_add_for_a_free_energy_eV": {"for its O, against 0.2 bar of O₂": {"100 °C": -0.39}, "for its H, against 0.05 bar of H₂": {"100 °C": 0.3, "250 °C": 0.42}, "note": "Those two gases can't be in equilibrium together. In H₂, water sets a far lower potential for O, which wasn't calculated."}}, {"charge": "0", "starting_structures": "7, of which 4 gave electrons to the conduction band", "hydrogen_is": "H on metal", "hydrogen": [{"nearest_O_Å": 2.537, "its_metals": "Ga at 1.70 Å (4 O), In at 2.04 Å (2 O)", "Bader_charge_e": -0.44}], "trapped_electrons": {"of_the_highest_filled_level": "In with 2 O has 39% (and gains 0.67 e)"}, "from_the_chosen_site_Å": 0.57, "film's_change": {"furthest_move": "In by 2.36 Å", "move_over_0.5_Å": "1 In and 5 O", "bonds_broken": "4 In–O and 1 Ga–O", "bonds_made": "1 Ga–O and 2 Zn–O"}, "trapped_electrons'_Kohn–Sham_level_eV": {"r²SCAN": -0.06, "HSE06": -0.55, "DD-PBE0": -1.33, "HISS": -1.06, "HSE06, relaxed": -0.64}, "formation_energy_eV": {"r²SCAN": 6.12, "HSE06": 6.23, "DD-PBE0": 6.32, "HISS": 6.96, "HSE06, relaxed": 6.21}}, {"charge": "−1", "starting_structures": "66, of which 37 gave electrons to the conduction band, 4 trapped their charge elsewhere in the film and 3 went to another place or bonding", "hydrogen_is": "H on metal", "hydrogen": [{"nearest_O_Å": 2.425, "its_metals": "Zn at 1.66 Å (4 O), In at 1.98 Å (5 O)", "Bader_charge_e": -0.46}], "trapped_electrons": {"of_the_highest_filled_level": "Ga with 3 O has 18% (and gains 0.69 e), In with 5 O has 15% (and gains 0.51 e)", "closest_of_those_metals": "Ga–In at 2.80 Å, against 3.51 in the perfect film"}, "from_the_chosen_site_Å": 1.83, "film's_change": {"furthest_move": "Ga by 0.37 Å"}, "atoms_within_3.5_Å_xyz": "H 0.00 0.00 0.00; Zn 1.34 -0.07 -0.99; In 0.19 -0.91 1.75; Ga -1.55 -1.37 -1.09; O 2.22 0.08 0.98; O -1.14 -2.11 0.61; O -0.07 1.09 2.39; O 0.88 1.73 -1.84; O 1.24 -2.25 -1.10; O -1.49 2.38 -0.67; In -1.38 1.10 -2.39; In -1.78 2.08 1.39; In 1.84 1.93 1.95; O -2.98 0.33 1.60", "H's_wavenumbers_cm⁻¹": [1396, 1041, 752], "trapped_electrons'_Kohn–Sham_level_eV": {"r²SCAN": 0.12, "HSE06": -0.43, "DD-PBE0": -1.21, "HISS": -0.92, "HSE06, relaxed": -0.51}, "formation_energy_eV": {"r²SCAN": 5.63, "HSE06": 5.4, "DD-PBE0": 5.09, "HISS": 5.62, "HSE06, relaxed": 5.36}, "of_which_the_images'_correction_in_r²SCAN_eV": 0.1, "to_add_for_a_free_energy_eV": {"for its O, against 0.2 bar of O₂": {"100 °C": -0.39}, "for its H, against 0.05 bar of H₂": {"100 °C": 0.31}, "note": "Those two gases can't be in equilibrium together. In H₂, water sets a far lower potential for O, which wasn't calculated."}}], "level_(+1/−1)_from_the_conduction_edge_eV": {"r²SCAN": 1.36, "HSE06": 1.21, "DD-PBE0": 0.86, "HISS": 0.99, "HSE06, relaxed": 1.18}, "stable_charge_at_the_conduction_edge,_before_any_hop": {"r²SCAN": "+1", "HSE06": "+1", "DD-PBE0": "+1", "HISS": "+1", "HSE06, relaxed": "+1"}, "those_methods_agree_on_it": true, "formation_energy_of_this_site's_vacancy_with_no_H,_before_any_settling_elsewhere,_by_charge_eV": {"+2": {"r²SCAN": 3.62, "HSE06": 3.9, "DD-PBE0": 4.69, "HISS": 5.09, "HSE06, relaxed": 3.94}, "0": {"r²SCAN": 3.73, "HSE06": 3.6, "DD-PBE0": 3.66, "HISS": 4.13, "HSE06, relaxed": 3.6}}, "energy_of_filling_it_from_H₂,_for_each_H,_with_electrons_at_the_conduction_edge_eV": {"from charge 0 to +1": {"r²SCAN": -0.83, "HSE06": -0.63, "DD-PBE0": -0.28, "HISS": -0.48, "HSE06, relaxed": -0.59}, "from charge +2 to +1": {"r²SCAN": -0.72, "HSE06": -0.92, "DD-PBE0": -1.32, "HISS": -1.44, "HSE06, relaxed": -0.93}}, "notes": ["At charge 0, in r²SCAN and HSE06, the highest filled level lies over the conduction edge or within 0.6 eV of it, so in a larger cell the band may take its electrons.", "At charge −1, in r²SCAN, the highest filled level lies over the conduction edge or within 0.3 eV of it, so in a larger cell the band may take its electrons.", "At charge −1, a start whose charge was trapped further off, and so doesn't count as this defect's, lay 0.3 eV lower in the search.", "At charge −1, a start in which the vacancy or its H went to another place or bonding lay 0.1 eV lower in the search."], "note_on_the_runs": "A run of rough relaxations has up to four, with the time of all and the steps of the longest.", "run_times": ["rough r²SCAN relaxations of a search, in our DFT code, 12 runs (171 atoms): 49 to 517 s each on 8 vCPUs (AMD EPYC, Intel Xeon).", "relaxations with a learned potential, and not DFT, 2 runs (171 atoms): 6 s each on one shared H100.", "rough r²SCAN relaxations of a search, in our DFT code, 30 runs (171 atoms): 75 to 2,574 s each on 4 vCPUs (AMD EPYC, Intel Xeon).", "r²SCAN relaxation and single point, in our DFT code, 4 runs (171 atoms): 157 to 607 s each on 8 vCPUs (AMD EPYC, Intel Xeon).", "single points in HSE06, DD-PBE0, HISS, with the search for lower states, in our DFT code (171 atoms): 59 s on one H200.", "HSE06 relaxation and single point, in our DFT code, 2 runs (171 atoms): 23 to 31 s each on one H200.", "r²SCAN force constants by finite differences, in our DFT code, 3 runs (171 atoms): 228 to 702 s each on 8 vCPUs (AMD EPYC, Intel Xeon).", "single points in HSE06, DD-PBE0, HISS, with the search for lower states, in our DFT code, 3 runs (171 atoms): 45 to 98 s each on one H100.", "HSE06 relaxation and single point, in our DFT code, 2 runs (171 atoms): 31 to 49 s each on one H100.", "the molecule O₂ in each method, in our DFT code (2 atoms): 291 s on 8 vCPUs (AMD EPYC).", "the molecule H₂ in each method, in our DFT code (2 atoms): 179 s on 8 vCPUs (AMD EPYC).", "single points in r²SCAN, HSE06, DD-PBE0, HISS, with the search for lower states, in our DFT code (171 atoms): 144 s on one H200.", "single points in HSE06, with the search for lower states, in our DFT code (171 atoms): 37 s on one H200."]}